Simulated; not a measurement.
{"formula": "Ca2Cu4AuAs3", "space_group": "P-4m2", "property": "plasma frequency and Fermi velocity", "method": {"name": "r²SCAN", "program": "The DFT code and BoltzTraP2 26.3.1", "known_error": "In our tests on 28 metals, its plasma frequencies missed the measured ones by 13% in the median and were mostly too high, most of all in the magnets Fe and FeSn, at 1.7 and 2.6 times the measured."}, "notes": ["BoltzTraP2 interpolated the bands from 288 irreducible k-points. The sums over the Fermi surface are at 300 K, without spin–orbit coupling. The plasma frequency is Drude's, unscreened. All electrons are taken to have one mean free path λ, which isn't calculated. Correlations that make electrons heavier are left out."], "values": {"plasma_frequency_eV": 3.65, "rms_fermi_velocity_1e5_m_per_s": 5.46, "resistivity_times_mean_free_path_1e-16_ohm_m2": 25.0, "lowest_plasma_frequency_eV": 2.32, "highest_plasma_frequency_eV": 4.15, "resistivity_times_mean_free_path_along_best_axis_1e-16_ohm_m2": 20.8, "resistivity_times_mean_free_path_along_worst_axis_1e-16_ohm_m2": 41.7}, "structure": {"cell": {"a": 4.134, "c": 10.348}, "sites": [["Ca", "2g", 0, 0.5, 0.2434], ["Cu", "1a", 0, 0, 0], ["Cu", "1b", 0.5, 0.5, 0], ["Cu", "2g", 0, 0.5, 0.6417], ["Au", "1c", 0.5, 0.5, 0.5], ["As", "1d", 0, 0, 0.5], ["As", "2g", 0, 0.5, 0.8661]], "relaxed_in": "r²SCAN", "starting_structure": "a calculated one from the Alexandria database"}, "ground_state": {"method": "r²SCAN", "program": "dft", "energy_above_hull_meV_per_atom": 48, "magnetic_order": "none"}, "notes_on_the_results": {"notes": ["The plasma frequency is 4.15 eV in the ab plane and 2.32 along c, with a root mean square of 3.65. On their own k-mesh, these sums have 0.30 states per eV and atom at the Fermi level.", "The resistivity times λ is 20.8 × 10⁻¹⁶ Ω m² in the ab plane and 41.7 along c, with a harmonic mean of 25.0."]}, "run_times": {"this_property": ["r²SCAN single point with band energies (10 atoms, 256 k-points, bands at 50 k-points): 50 s on 4 vCPUs (Intel Xeon).", "r²SCAN single point with band energies, 4 runs (10 atoms, 256 k-points): from 20 s (bands at 126 k-points) to 36 s (bands at 320 k-points) on 16 vCPUs (AMD EPYC), summing to 1.7 min.", "BoltzTraP2, band interpolation and Boltzmann transport, 3 runs (10 atoms, 5 bands): from 5 s (50 irreducible k-points) to 8 s (288 irreducible k-points) on 4 vCPUs (AMD EPYC), summing to 19 s.", "Together these used 32 vCPU-minutes."]}}